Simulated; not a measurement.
{"formula": "Y2TaIr4Ge3", "space_group": "P-4m2", "property": "Mössbauer parameters", "of": {"nucleus": "193Ir"}, "method": {"name": "r²SCAN", "program": "dft", "known_error": "These runs use's own PAW data, which differ from the ground state's."}, "notes": ["Spin–orbit coupling is left out, which can move the gradients at and beside Ta and Ir. In our tests it moved some heavy elements' by next to nothing, and Bi's in Bi₂Se₃ by over half."], "values": {"sites": {"Ir1": {"isomer_shift_mm_per_s": -0.41, "quadrupole_splitting_mm_per_s": 1.77, "Vzz_1e21_V_per_m2": 11.5, "asymmetry": 0, "Vzz_axis": "along c"}, "Ir2": {"isomer_shift_mm_per_s": -0.46, "quadrupole_splitting_mm_per_s": 1.81, "Vzz_1e21_V_per_m2": 11.7, "asymmetry": 0, "Vzz_axis": "along c"}, "Ir3": {"isomer_shift_mm_per_s": 1.28, "quadrupole_splitting_mm_per_s": 5.58, "Vzz_1e21_V_per_m2": 36.1, "asymmetry": 0.13, "Vzz_axis": "at right angles to c"}}, "mean_isomer_shift_mm_per_s": 0.42}, "structure": {"cell": {"a": 4.119, "c": 10.688}, "sites": [["Y", "2g", 0, 0.5, 0.2665], ["Ta", "1a", 0, 0, 0], ["Ir", "1c", 0.5, 0.5, 0.5], ["Ir", "1d", 0, 0, 0.5], ["Ir", "2g", 0, 0.5, 0.8582], ["Ge", "1b", 0.5, 0.5, 0], ["Ge", "2g", 0, 0.5, 0.6297]], "relaxed_in": "r²SCAN", "starting_structure": "a calculated one from the Alexandria database"}, "ground_state": {"method": "r²SCAN", "program": "dft", "energy_above_hull_meV_per_atom": 59, "magnetic_order": "none"}, "notes_on_the_results": {"notes": ["The parameters are for atoms at rest. Velocities are for the γ ray of 73 keV. The splitting has the sign of eQVzz, for the ground level's tabulated quadrupole moment Q of +751 mb (Stone, IAEA, INDC(NDS)-0833, 2021). A site's number counts its element's sites in the structure's order.", "By Löwdin's projections in the DFT code, Ir1's d orbitals hold 8.11 electrons, and dxy + dx²−y² − (dxz + dyz)/2 − dz² is −0.17, with z along the axis of Vzz; Ir2's d orbitals hold 8.09 electrons, and dxy + dx²−y² − (dxz + dyz)/2 − dz² is −0.11, with z along the axis of Vzz; Ir3's d orbitals hold 8.06 electrons, and dxy + dx²−y² − (dxz + dyz)/2 − dz² is +0.04, with z along the axis of Vzz. These counts move charge from anions to cations, so they compare only between sites with like neighbours, and to about 0.03 electron. A positive imbalance makes Vzz more positive, but uneven p orbitals, which aren't counted, often outweigh it.", "The isomer shift is against Ir metal, from the density at the nucleus by a straight line that is fitted to the measured shifts of 7 sites. So few sites make the known error itself unsure, and five of them are complex ions, which we calculated in salts of our own choice."]}, "run_times": {"this_property": ["r²SCAN single point with electric field gradients (10 atoms, 2,250 k-points): 3.1 min on 4 vCPUs (Intel Xeon).", "r²SCAN single point with electric field gradients on a coarser k-mesh as a check (10 atoms, 968 k-points): 2.1 min on 4 vCPUs (Intel Xeon).", "r²SCAN single point (10 atoms, 486 k-points): 46 s on 4 vCPUs (AMD EPYC).", "Together these used 24 vCPU-minutes."]}}